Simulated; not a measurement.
{"series": "the passivants of one O vacancy (at O260, a vacancy of O) in a stack of SiO₂ on GaN(1-100), by the passivant", "what_changes": "the passivant", "about": "These values are gathered from the members' own records, and the series may have further members that aren't given here. A pair of members is compared in the methods that have both. The methods disagree on it if two put it in opposite orders, each by more than any stated margin, and it's otherwise too close to tell if one is within that margin. Signs are counted likewise. A percentage is null where the mean size is within the margin. Agreement between methods doesn't show that they're right.", "quantities": [{"quantity": "the binding energy against the free atoms or radicals, in eV, with the Fermi level at mid-gap in GaN", "methods_and_checks": ["Plane-wave PAW DFT, with waves that fade out about a cutoff of 510 eV and end at 561, the one k-point (¼, ¼, ¼) and 0.01 eV of Gaussian smearing. The meta-GGA r²SCAN and the screened hybrid HSE06 each relaxed all the atoms, at a fixed lattice. The learned potential PET-MAD proposed the forms. Each defect is in its lowest held charge, and a group such as OH is whole unless a note says otherwise. A layer's band edges are calculated apart, in the same functional on a k-mesh, and lined up by the potential at its inner atoms. They are the bulk material's, and lack a thin layer's confinement, though a monolayer's are those of the lone sheet. A crystal's have r²SCAN's shift from spin–orbit coupling, which nothing else has, and a glass's lie in the tails of its bands. Against 10 measured activation energies of H₂'s reaction with dangling bonds and of the H's loss, with zero-point terms, HSE06 was 0.35 eV off on average (16% of their size). That missed our marks, but beat predicting no change between like cases. The others' mean misses were: HISS 0.36 eV (17%), r²SCAN 0.39 eV (18%). At the Si and Ge of a channel, its barriers counted from H₂ in the gas were on average 0.33 eV too low (21%), and its energies to free an H atom 0.48 eV too high (18%). Some of the measured barriers count from H₂ dissolved in the oxide, which could move that first error by 0.1 eV (6%) either way. Those are all in Si, SiGe, SiC or SiO₂, and no other material's, passivant's or step's energy was checked. r²SCAN's anharmonic X–H stretches were on average 2.6% from 12 measured ones, some of them on free surfaces. That failed our check, as it did no better between like cases than predicting no change. Against 10 measured levels of dangling bonds at Si and SiC under SiO₂, HSE06 was 0.58 eV off on average (28% of the gap). That failed our check, as it did no better between like cases than predicting no change. On Si its +1/0 levels were on average 0.31 eV too low (28%), and its 0/−1 levels 0.13 eV too high (12%). On SiC those of a C adatom over a second-layer C, which may not be the measured centre, were 2.01 eV too high (62%). On the hollow site, which was tried afterwards, its +1/0 level was 0.43 eV too low (13%), and its 0/−1 level 0.92 eV too high (28%). Against 46 measured levels of main-group defects in bulk crystals, placed in the middle of such stacks' channels, HSE06 gave a value for 43, and was 0.13 eV off on average (7% of the gap). That missed our marks, but beat predicting no change between like cases. Against 24 measured levels of transition metals placed likewise, HSE06 was 0.18 eV off on average (13% of the gap). That passed our check. Against 9 measured levels in insulators, which are less surely assigned, HSE06 gave a value for 7, and was 0.54 eV off on average (8% of the insulator's calculated gap), mostly too low. That missed our marks, but beat predicting no change between like cases. Against 36 measured valence offsets at insulators, HSE06 was 0.73 eV off on average (36% of their size), mostly too low. That missed our marks, but beat predicting no change between like cases. HSE06's isotropic hyperfine couplings were a median of 22% from 9 measured ones. That missed our marks, but beat predicting no change between like cases."], "members": [{"member": "2 F", "HSE06": 9.26, "HISS": 9.86, "r²SCAN": 9.73}, {"member": "2 H", "note": "At mid-gap HSE06 has the charge 0 when bare, and +2 with the passivant. In HSE06's charge +4 the passivant has left the vacancy's neighbours, and bonds only to O266 and O232. That charge's energies and levels are those of the open vacancy with the passivant beside it. In HSE06's charge +3 the passivant has left the vacancy's neighbours, and bonds only to O266 and O232. That charge's energies and levels are those of the open vacancy with the passivant beside it. With the passivant: In HSE06 these atoms have left their sites in the clean stack, by up to 1.7 Å: in charge +2, Si169. The energies and levels of such a charge include that rearrangement. ", "HSE06": 5.79, "HISS": 5.73, "r²SCAN": 5.52}, {"member": "F", "note": "At mid-gap HSE06 has the charge 0 when bare, and +1 with the passivant. ", "HSE06": 5.68, "HISS": 5.89, "r²SCAN": 5.78}, {"member": "H", "note": "At mid-gap HSE06 has the charge 0 when bare, and +1 with the passivant. In HSE06's charge +3 the passivant has left the vacancy's neighbours, and bonds only to O227. That charge's energies and levels are those of the open vacancy with the passivant beside it. In HSE06's charge +2 the passivant has left the vacancy's neighbours, and bonds only to O232. That charge's energies and levels are those of the open vacancy with the passivant beside it. With the passivant: In HSE06's charge +2 one of the stack's own H atoms has left its bond (Ga149–H161), which makes another defect. Its energy and levels include that reaction. With the passivant: In HSE06's charge +2, H161 lies between Si172 and Ga149 much as it does in the bare defect's +1 (2.03 Å from that Ga, against 1.91). So that charge is a proton beside the bare +1.", "HSE06": 3.1, "HISS": 3.19, "r²SCAN": 3.05}, {"member": "N", "note": "In HSE06's charge +2 and +1 the passivated vacancy has moved or spread, by the test that the bare one has. Such a charge's energies and levels include that rearrangement. With the passivant: In HSE06 these atoms have left their sites in the clean stack, by up to 2.3 Å: in charge +2 and +1, N270 and O266; in charge 0 and −1, Si169, O222 and O258. The energies and levels of such a charge include that rearrangement. ", "HSE06": 4.38, "HISS": 4.62, "r²SCAN": 4.59}], "agreement": {"margin": 0.05, "all methods": {"on_each_member's_sign": {"agree": 5, "disagree": 0}, "on_each_pair's_order": {"agree": 9, "disagree": 1}}, "HISS against HSE06": {"on_each_member's_sign": {"agree": 5, "disagree": 0}, "on_each_pair's_order": {"agree": 9, "disagree": 1}, "mean_difference": 0.216, "mean_absolute_difference_as_percent_of_the_mean_size": 4.3, "mean_absolute_difference_in_changes_between_members_as_percent_of_their_mean_size": 10.7}, "r²SCAN against HSE06": {"on_each_member's_sign": {"agree": 5, "disagree": 0}, "on_each_pair's_order": {"agree": 9, "disagree": 1}, "mean_difference": 0.092, "mean_absolute_difference_as_percent_of_the_mean_size": 3.9, "mean_absolute_difference_in_changes_between_members_as_percent_of_their_mean_size": 12.7}}}, {"quantity": "the energy that passivation takes up, in eV, with atoms exchanged with their elements and the Fermi level at mid-gap in GaN"}, {"quantity": "the level +1/0 with the passivant, in eV over the valence edge of GaN", "methods_and_checks": ["Plane-wave PAW DFT, with waves that fade out about a cutoff of 510 eV and end at 561, the one k-point (¼, ¼, ¼) and 0.01 eV of Gaussian smearing. The meta-GGA r²SCAN and the screened hybrid HSE06 each relaxed all the atoms, at a fixed lattice. The learned potential PET-MAD proposed the forms. Each defect is in its lowest held charge, and a group such as OH is whole unless a note says otherwise. A layer's band edges are calculated apart, in the same functional on a k-mesh, and lined up by the potential at its inner atoms. They are the bulk material's, and lack a thin layer's confinement, though a monolayer's are those of the lone sheet. A crystal's have r²SCAN's shift from spin–orbit coupling, which nothing else has, and a glass's lie in the tails of its bands. Against 10 measured activation energies of H₂'s reaction with dangling bonds and of the H's loss, with zero-point terms, HSE06 was 0.35 eV off on average (16% of their size). That missed our marks, but beat predicting no change between like cases. The others' mean misses were: HISS 0.36 eV (17%), r²SCAN 0.39 eV (18%). At the Si and Ge of a channel, its barriers counted from H₂ in the gas were on average 0.33 eV too low (21%), and its energies to free an H atom 0.48 eV too high (18%). Some of the measured barriers count from H₂ dissolved in the oxide, which could move that first error by 0.1 eV (6%) either way. Those are all in Si, SiGe, SiC or SiO₂, and no other material's, passivant's or step's energy was checked. r²SCAN's anharmonic X–H stretches were on average 2.6% from 12 measured ones, some of them on free surfaces. That failed our check, as it did no better between like cases than predicting no change. Against 10 measured levels of dangling bonds at Si and SiC under SiO₂, HSE06 was 0.58 eV off on average (28% of the gap). That failed our check, as it did no better between like cases than predicting no change. On Si its +1/0 levels were on average 0.31 eV too low (28%), and its 0/−1 levels 0.13 eV too high (12%). On SiC those of a C adatom over a second-layer C, which may not be the measured centre, were 2.01 eV too high (62%). On the hollow site, which was tried afterwards, its +1/0 level was 0.43 eV too low (13%), and its 0/−1 level 0.92 eV too high (28%). Against 46 measured levels of main-group defects in bulk crystals, placed in the middle of such stacks' channels, HSE06 gave a value for 43, and was 0.13 eV off on average (7% of the gap). That missed our marks, but beat predicting no change between like cases. Against 24 measured levels of transition metals placed likewise, HSE06 was 0.18 eV off on average (13% of the gap). That passed our check. Against 9 measured levels in insulators, which are less surely assigned, HSE06 gave a value for 7, and was 0.54 eV off on average (8% of the insulator's calculated gap), mostly too low. That missed our marks, but beat predicting no change between like cases. Against 36 measured valence offsets at insulators, HSE06 was 0.73 eV off on average (36% of their size), mostly too low. That missed our marks, but beat predicting no change between like cases. HSE06's isotropic hyperfine couplings were a median of 22% from 9 measured ones. That missed our marks, but beat predicting no change between like cases."], "members": [{"member": "2 F", "HSE06": 1.02, "HISS": 1.45, "TASK": 0.5}, {"member": "2 H", "note": "In HSE06 these two charges are never the lowest together. In HSE06's charge +4 the passivant has left the vacancy's neighbours, and bonds only to O266 and O232. That charge's energies and levels are those of the open vacancy with the passivant beside it. In HSE06's charge +3 the passivant has left the vacancy's neighbours, and bonds only to O266 and O232. That charge's energies and levels are those of the open vacancy with the passivant beside it. With the passivant: In HSE06 these atoms have left their sites in the clean stack, by up to 1.7 Å: in charge +2, Si169. The energies and levels of such a charge include that rearrangement. ", "HISS": 1.98, "TASK": 1.51, "r²SCAN": 1.29}, {"member": "F", "note": "In HSE06 these two charges are never the lowest together. ", "HSE06": 3.55, "HISS": 4.09, "TASK": 3.13, "r²SCAN": 2.91}, {"member": "N", "note": "In HSE06's charge +2 and +1 the passivated vacancy has moved or spread, by the test that the bare one has. Such a charge's energies and levels include that rearrangement. With the passivant: In HSE06 these atoms have left their sites in the clean stack, by up to 2.3 Å: in charge +2 and +1, N270 and O266; in charge 0 and −1, Si169, O222 and O258. The energies and levels of such a charge include that rearrangement. ", "HSE06": 0.35, "HISS": 0.33, "TASK": -1.0, "r²SCAN": -0.4}]}, {"quantity": "the level +3/+2 with the passivant, in eV over the valence edge of GaN", "methods_and_checks": ["Plane-wave PAW DFT, with waves that fade out about a cutoff of 510 eV and end at 561, the one k-point (¼, ¼, ¼) and 0.01 eV of Gaussian smearing. The meta-GGA r²SCAN and the screened hybrid HSE06 each relaxed all the atoms, at a fixed lattice. The learned potential PET-MAD proposed the forms. Each defect is in its lowest held charge, and a group such as OH is whole unless a note says otherwise. A layer's band edges are calculated apart, in the same functional on a k-mesh, and lined up by the potential at its inner atoms. They are the bulk material's, and lack a thin layer's confinement, though a monolayer's are those of the lone sheet. A crystal's have r²SCAN's shift from spin–orbit coupling, which nothing else has, and a glass's lie in the tails of its bands. Against 10 measured activation energies of H₂'s reaction with dangling bonds and of the H's loss, with zero-point terms, HSE06 was 0.35 eV off on average (16% of their size). That missed our marks, but beat predicting no change between like cases. The others' mean misses were: HISS 0.36 eV (17%), r²SCAN 0.39 eV (18%). At the Si and Ge of a channel, its barriers counted from H₂ in the gas were on average 0.33 eV too low (21%), and its energies to free an H atom 0.48 eV too high (18%). Some of the measured barriers count from H₂ dissolved in the oxide, which could move that first error by 0.1 eV (6%) either way. Those are all in Si, SiGe, SiC or SiO₂, and no other material's, passivant's or step's energy was checked. r²SCAN's anharmonic X–H stretches were on average 2.6% from 12 measured ones, some of them on free surfaces. That failed our check, as it did no better between like cases than predicting no change. Against 10 measured levels of dangling bonds at Si and SiC under SiO₂, HSE06 was 0.58 eV off on average (28% of the gap). That failed our check, as it did no better between like cases than predicting no change. On Si its +1/0 levels were on average 0.31 eV too low (28%), and its 0/−1 levels 0.13 eV too high (12%). On SiC those of a C adatom over a second-layer C, which may not be the measured centre, were 2.01 eV too high (62%). On the hollow site, which was tried afterwards, its +1/0 level was 0.43 eV too low (13%), and its 0/−1 level 0.92 eV too high (28%). Against 46 measured levels of main-group defects in bulk crystals, placed in the middle of such stacks' channels, HSE06 gave a value for 43, and was 0.13 eV off on average (7% of the gap). That missed our marks, but beat predicting no change between like cases. Against 24 measured levels of transition metals placed likewise, HSE06 was 0.18 eV off on average (13% of the gap). That passed our check. Against 9 measured levels in insulators, which are less surely assigned, HSE06 gave a value for 7, and was 0.54 eV off on average (8% of the insulator's calculated gap), mostly too low. That missed our marks, but beat predicting no change between like cases. Against 36 measured valence offsets at insulators, HSE06 was 0.73 eV off on average (36% of their size), mostly too low. That missed our marks, but beat predicting no change between like cases. HSE06's isotropic hyperfine couplings were a median of 22% from 9 measured ones. That missed our marks, but beat predicting no change between like cases."], "members": [{"member": "2 H", "note": "In HSE06 these two charges are never the lowest together. In HSE06's charge +4 the passivant has left the vacancy's neighbours, and bonds only to O266 and O232. That charge's energies and levels are those of the open vacancy with the passivant beside it. In HSE06's charge +3 the passivant has left the vacancy's neighbours, and bonds only to O266 and O232. That charge's energies and levels are those of the open vacancy with the passivant beside it. With the passivant: In HSE06 these atoms have left their sites in the clean stack, by up to 1.7 Å: in charge +2, Si169. The energies and levels of such a charge include that rearrangement. "}, {"member": "H", "note": "In HSE06's charge +3 the passivant has left the vacancy's neighbours, and bonds only to O227. That charge's energies and levels are those of the open vacancy with the passivant beside it. In HSE06's charge +2 the passivant has left the vacancy's neighbours, and bonds only to O232. That charge's energies and levels are those of the open vacancy with the passivant beside it. With the passivant: In HSE06's charge +2 one of the stack's own H atoms has left its bond (Ga149–H161), which makes another defect. Its energy and levels include that reaction. With the passivant: In HSE06's charge +2, H161 lies between Si172 and Ga149 much as it does in the bare defect's +1 (2.03 Å from that Ga, against 1.91). So that charge is a proton beside the bare +1.", "HISS": 0.4, "r²SCAN": -0.3}]}, {"quantity": "the level +2/+1 with the passivant, in eV over the valence edge of GaN", "methods_and_checks": ["Plane-wave PAW DFT, with waves that fade out about a cutoff of 510 eV and end at 561, the one k-point (¼, ¼, ¼) and 0.01 eV of Gaussian smearing. The meta-GGA r²SCAN and the screened hybrid HSE06 each relaxed all the atoms, at a fixed lattice. The learned potential PET-MAD proposed the forms. Each defect is in its lowest held charge, and a group such as OH is whole unless a note says otherwise. A layer's band edges are calculated apart, in the same functional on a k-mesh, and lined up by the potential at its inner atoms. They are the bulk material's, and lack a thin layer's confinement, though a monolayer's are those of the lone sheet. A crystal's have r²SCAN's shift from spin–orbit coupling, which nothing else has, and a glass's lie in the tails of its bands. Against 10 measured activation energies of H₂'s reaction with dangling bonds and of the H's loss, with zero-point terms, HSE06 was 0.35 eV off on average (16% of their size). That missed our marks, but beat predicting no change between like cases. The others' mean misses were: HISS 0.36 eV (17%), r²SCAN 0.39 eV (18%). At the Si and Ge of a channel, its barriers counted from H₂ in the gas were on average 0.33 eV too low (21%), and its energies to free an H atom 0.48 eV too high (18%). Some of the measured barriers count from H₂ dissolved in the oxide, which could move that first error by 0.1 eV (6%) either way. Those are all in Si, SiGe, SiC or SiO₂, and no other material's, passivant's or step's energy was checked. r²SCAN's anharmonic X–H stretches were on average 2.6% from 12 measured ones, some of them on free surfaces. That failed our check, as it did no better between like cases than predicting no change. Against 10 measured levels of dangling bonds at Si and SiC under SiO₂, HSE06 was 0.58 eV off on average (28% of the gap). That failed our check, as it did no better between like cases than predicting no change. On Si its +1/0 levels were on average 0.31 eV too low (28%), and its 0/−1 levels 0.13 eV too high (12%). On SiC those of a C adatom over a second-layer C, which may not be the measured centre, were 2.01 eV too high (62%). On the hollow site, which was tried afterwards, its +1/0 level was 0.43 eV too low (13%), and its 0/−1 level 0.92 eV too high (28%). Against 46 measured levels of main-group defects in bulk crystals, placed in the middle of such stacks' channels, HSE06 gave a value for 43, and was 0.13 eV off on average (7% of the gap). That missed our marks, but beat predicting no change between like cases. Against 24 measured levels of transition metals placed likewise, HSE06 was 0.18 eV off on average (13% of the gap). That passed our check. Against 9 measured levels in insulators, which are less surely assigned, HSE06 gave a value for 7, and was 0.54 eV off on average (8% of the insulator's calculated gap), mostly too low. That missed our marks, but beat predicting no change between like cases. Against 36 measured valence offsets at insulators, HSE06 was 0.73 eV off on average (36% of their size), mostly too low. That missed our marks, but beat predicting no change between like cases. HSE06's isotropic hyperfine couplings were a median of 22% from 9 measured ones. That missed our marks, but beat predicting no change between like cases."], "members": [{"member": "2 H", "note": "In HSE06 these two charges are never the lowest together. In HSE06's charge +4 the passivant has left the vacancy's neighbours, and bonds only to O266 and O232. That charge's energies and levels are those of the open vacancy with the passivant beside it. In HSE06's charge +3 the passivant has left the vacancy's neighbours, and bonds only to O266 and O232. That charge's energies and levels are those of the open vacancy with the passivant beside it. With the passivant: In HSE06 these atoms have left their sites in the clean stack, by up to 1.7 Å: in charge +2, Si169. The energies and levels of such a charge include that rearrangement. ", "HSE06": 3.0, "HISS": 3.29, "TASK": 3.34, "r²SCAN": 2.3}, {"member": "H", "note": "In HSE06's charge +3 the passivant has left the vacancy's neighbours, and bonds only to O227. That charge's energies and levels are those of the open vacancy with the passivant beside it. In HSE06's charge +2 the passivant has left the vacancy's neighbours, and bonds only to O232. That charge's energies and levels are those of the open vacancy with the passivant beside it. With the passivant: In HSE06's charge +2 one of the stack's own H atoms has left its bond (Ga149–H161), which makes another defect. Its energy and levels include that reaction. With the passivant: In HSE06's charge +2, H161 lies between Si172 and Ga149 much as it does in the bare defect's +1 (2.03 Å from that Ga, against 1.91). So that charge is a proton beside the bare +1.", "TASK": -0.02}, {"member": "N", "note": "In HSE06's charge +2 and +1 the passivated vacancy has moved or spread, by the test that the bare one has. Such a charge's energies and levels include that rearrangement. With the passivant: In HSE06 these atoms have left their sites in the clean stack, by up to 2.3 Å: in charge +2 and +1, N270 and O266; in charge 0 and −1, Si169, O222 and O258. The energies and levels of such a charge include that rearrangement. ", "HSE06": 0.17, "HISS": 0.49, "TASK": -0.37, "r²SCAN": -0.37}]}, {"quantity": "the level 0/−1 with the passivant, in eV over the valence edge of GaN", "methods_and_checks": ["Plane-wave PAW DFT, with waves that fade out about a cutoff of 510 eV and end at 561, the one k-point (¼, ¼, ¼) and 0.01 eV of Gaussian smearing. The meta-GGA r²SCAN and the screened hybrid HSE06 each relaxed all the atoms, at a fixed lattice. The learned potential PET-MAD proposed the forms. Each defect is in its lowest held charge, and a group such as OH is whole unless a note says otherwise. A layer's band edges are calculated apart, in the same functional on a k-mesh, and lined up by the potential at its inner atoms. They are the bulk material's, and lack a thin layer's confinement, though a monolayer's are those of the lone sheet. A crystal's have r²SCAN's shift from spin–orbit coupling, which nothing else has, and a glass's lie in the tails of its bands. Against 10 measured activation energies of H₂'s reaction with dangling bonds and of the H's loss, with zero-point terms, HSE06 was 0.35 eV off on average (16% of their size). That missed our marks, but beat predicting no change between like cases. The others' mean misses were: HISS 0.36 eV (17%), r²SCAN 0.39 eV (18%). At the Si and Ge of a channel, its barriers counted from H₂ in the gas were on average 0.33 eV too low (21%), and its energies to free an H atom 0.48 eV too high (18%). Some of the measured barriers count from H₂ dissolved in the oxide, which could move that first error by 0.1 eV (6%) either way. Those are all in Si, SiGe, SiC or SiO₂, and no other material's, passivant's or step's energy was checked. r²SCAN's anharmonic X–H stretches were on average 2.6% from 12 measured ones, some of them on free surfaces. That failed our check, as it did no better between like cases than predicting no change. Against 10 measured levels of dangling bonds at Si and SiC under SiO₂, HSE06 was 0.58 eV off on average (28% of the gap). That failed our check, as it did no better between like cases than predicting no change. On Si its +1/0 levels were on average 0.31 eV too low (28%), and its 0/−1 levels 0.13 eV too high (12%). On SiC those of a C adatom over a second-layer C, which may not be the measured centre, were 2.01 eV too high (62%). On the hollow site, which was tried afterwards, its +1/0 level was 0.43 eV too low (13%), and its 0/−1 level 0.92 eV too high (28%). Against 46 measured levels of main-group defects in bulk crystals, placed in the middle of such stacks' channels, HSE06 gave a value for 43, and was 0.13 eV off on average (7% of the gap). That missed our marks, but beat predicting no change between like cases. Against 24 measured levels of transition metals placed likewise, HSE06 was 0.18 eV off on average (13% of the gap). That passed our check. Against 9 measured levels in insulators, which are less surely assigned, HSE06 gave a value for 7, and was 0.54 eV off on average (8% of the insulator's calculated gap), mostly too low. That missed our marks, but beat predicting no change between like cases. Against 36 measured valence offsets at insulators, HSE06 was 0.73 eV off on average (36% of their size), mostly too low. That missed our marks, but beat predicting no change between like cases. HSE06's isotropic hyperfine couplings were a median of 22% from 9 measured ones. That missed our marks, but beat predicting no change between like cases."], "members": [{"member": "F", "note": "In HSE06 these two charges are never the lowest together. ", "HSE06": 3.32, "HISS": 3.83, "TASK": 2.86, "r²SCAN": 2.73}, {"member": "N", "note": "In HSE06's charge +2 and +1 the passivated vacancy has moved or spread, by the test that the bare one has. Such a charge's energies and levels include that rearrangement. With the passivant: In HSE06 these atoms have left their sites in the clean stack, by up to 2.3 Å: in charge +2 and +1, N270 and O266; in charge 0 and −1, Si169, O222 and O258. The energies and levels of such a charge include that rearrangement. ", "HSE06": 1.64, "HISS": 2.13, "TASK": 1.11, "r²SCAN": 1.11}], "agreement": {"margin": 0.05, "HISS against HSE06": {"on_each_member's_sign": {"agree": 2, "disagree": 0}, "on_each_pair's_order": {"agree": 1, "disagree": 0}, "mean_difference": 0.5, "mean_absolute_difference_as_percent_of_the_mean_size": 20.2}, "TASK against HSE06": {"on_each_member's_sign": {"agree": 2, "disagree": 0}, "on_each_pair's_order": {"agree": 1, "disagree": 0}, "mean_difference": -0.495, "mean_absolute_difference_as_percent_of_the_mean_size": 20.0, "mean_absolute_difference_in_changes_between_members_as_percent_of_their_mean_size": 4.2}, "r²SCAN against HSE06": {"on_each_member's_sign": {"agree": 2, "disagree": 0}, "on_each_pair's_order": {"agree": 1, "disagree": 0}, "mean_difference": -0.56, "mean_absolute_difference_as_percent_of_the_mean_size": 22.6, "mean_absolute_difference_in_changes_between_members_as_percent_of_their_mean_size": 3.6}}}]}